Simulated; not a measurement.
{"formula": "YNb2Fe9", "space_group": "R-3m", "property": "plasma frequency and Fermi velocity", "method": {"name": "r²SCAN", "program": "The DFT code and BoltzTraP2 26.3.1", "known_error": "In our tests on 28 metals, its plasma frequencies missed the measured ones by 13% in the median and were mostly too high, most of all in the magnets Fe and FeSn, at 1.7 and 2.6 times the measured."}, "notes": ["BoltzTraP2 interpolated the bands from 396 irreducible k-points. The sums over the Fermi surface are at 300 K, without spin–orbit coupling. The plasma frequency is Drude's, unscreened. All electrons are taken to have one mean free path λ, which isn't calculated. Correlations that make electrons heavier are left out.", "These are the figures of the magnetic order that is given, and can change much with that order.", "The remaining notes are on the crystal's structure and ground state.", "r²SCAN puts the magnetic metals Cr, Fe and Co too low in energy beside many of their compounds, so one that has been made can seem unstable, most of all where that element is among its competing phases.", "r²SCAN can give a metal moments that are too large, or that the real one lacks, and can choose the wrong order."], "structure": {"cell": {"a": 4.954, "c": 23.734}, "sites": [["Y", "3a", 0, 0, 0], ["Nb", "6c", 0, 0, 0.1443], ["Fe", "3b", 0, 0, 0.5], ["Fe", "6c", 0, 0, 0.3332], ["Fe", "18h", 0.1655, 0.8345, 0.2477]], "relaxed_in": "r²SCAN", "starting_structure": "a calculated one from the Alexandria database"}, "values": {"plasma_frequency_eV": 2.6, "rms_fermi_velocity_1e5_m_per_s": 2.49, "resistivity_times_mean_free_path_1e-16_ohm_m2": 19.8, "lowest_plasma_frequency_eV": 2.06, "highest_plasma_frequency_eV": 2.83, "resistivity_times_mean_free_path_along_best_axis_1e-16_ohm_m2": 16.8, "resistivity_times_mean_free_path_along_worst_axis_1e-16_ohm_m2": 30.3, "spin_polarisation_of_current_percent": 20}, "ground_state": {"method": "r²SCAN", "program": "dft", "energy_above_hull_meV_per_atom": 7, "magnetic_order": "ferrimagnetic"}, "notes_on_the_results": {"notes": ["The plasma frequency is 2.83 eV in the ab plane and 2.06 along c, with a root mean square of 2.60.", "The resistivity times λ is 16.8 × 10⁻¹⁶ Ω m² in the ab plane and 30.3 along c, with a harmonic mean of 19.8.", "The mean plasma frequency is 2.01 eV for the majority spin and 1.65 eV for the minority spin, which add in squares. In these sums the two spins have 0.33 and 0.26 states per eV and atom, with root-mean-square velocities of 2.56 and 2.38 × 10⁵ m/s. With one relaxation time, the current's spin polarisation is 20%, in favour of the majority spin."]}, "run_times": {"this_property": ["r²SCAN single point with band energies, 6 runs (12 atoms, 500 k-points, spin-polarised): from 18 s (bands at 58 k-points) to 66 s (bands at 320 k-points) on 16 vCPUs (AMD EPYC), summing to 3.3 min.", "BoltzTraP2, band interpolation and Boltzmann transport, 3 runs (12 atoms, 16 bands): from 5 s (58 irreducible k-points) to 7 s (396 irreducible k-points) on 4 vCPUs (Intel Xeon), summing to 18 s.", "Together these used 54 vCPU-minutes."]}}